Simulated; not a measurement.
{"formula": "Li2FeF6", "space_group": "P4_2/mnm", "property": "refractive index and optical absorption", "method": {"name": "r²SCAN+U by independent particles, moved to HSE06's gap, without excitons, local fields, phonons or spin–orbit coupling", "program": "dft", "known_error": "We have no test on magnets, and in our tests on 54 other crystals with direct gaps over 1.2 eV, it missed the refractive index measured below the gap by 3% on average."}, "notes": ["The onsets share the error of HSE06's gap. In our tests on 44 magnetic insulators of 3d metals, HSE06 missed the measured gap, mostly an edge of absorption, by 0.7 eV on average, and was usually too wide.", "The remaining notes are on the crystal's structure and ground state.", "In our tests on five chlorides and bromides, the gap in r²SCAN with a U was up to 1.5 eV too narrow. We have tested no fluoride, whose gap may be several eV too narrow.", "r²SCAN+U can choose the wrong magnetic order, or give one to a crystal that really has none."], "caution": "Some of these results are doubtful; see the notes after them.", "values": {"refractive_index_at_long_wavelengths": 1.67, "electronic_permittivity": 2.79, "refractive_index_at_589_nm": 1.73, "refractive_index_at_589_nm_by_polarisation": {"across c": 1.67, "along c": 1.84}, "birefringence_at_long_wavelengths": 0.143, "birefringence_at_589_nm": 0.172, "abbe_number": null, "onset_of_direct_absorption_at_1_per_μm_eV": 3.25, "onset_above_band_gap_eV": 0.83, "onset_of_direct_absorption_at_10_per_μm_eV": 3.76, "direct_absorption_at_589_nm_per_μm": 0, "efficiency_of_an_ideal_solar_cell_0.5_μm_thick_by_direct_absorption_percent": 3.1}, "structure": {"cell": {"a": 4.67, "c": 8.618}, "sites": [["Li", "4e", 0, 0, 0.3467], ["Fe", "2a", 0, 0, 0], ["F", "4f", 0.2933, 0.2933, 0], ["F", "8j", 0.3146, 0.3146, 0.347]], "relaxed_in": "r²SCAN+U (U = 2.5 eV on Fe)", "starting_structure": "a calculated one from the Materials Project"}, "ground_state": {"method": "r²SCAN+U", "program": "dft", "energy_above_hull_meV_per_atom": 0, "magnetic_order": "antiferromagnetic"}, "notes_on_the_results": {"notes": ["Every transition is moved up by 1.55 eV, which makes the least direct gap 2.43 eV, as in HSE06. That is also its band gap, to within 0.02 eV.", "The transition across r²SCAN+U's least direct gap is forbidden or nearly so: its Kane energy 2|p|²/m is under 0.01 eV. No transition at that point up to 3.0 eV higher has a mean Kane energy of 1 eV.", "Direct absorption that is under 1 per μm, but can still matter in a thick piece, begins at the least direct gap of 2.43 eV.", "Some polarisation reaches 1 per μm at 3.17 eV, and at 3.28 eV all of them do, a spread of 0.12 eV. By axis, it is first reached at 3.28 eV across c and 3.17 eV along c.", "Up to 9 eV, the mean ε₂, smoothed by 0.1 eV, has 5 peaks, of which the lowest in energy and the most prominent are 0.94 at 3.9 eV, 2.5 at 5.1 eV, 3.6 at 6.1 eV and 2.2 at 7.2 eV.", "The mean index rises by 0.0347 from 656 to 486 nm, for an Abbe number of 21.0, which doesn't count, since the crystal absorbs at or near those wavelengths.", "Sunlight (AM1.5G) offers 7.2 mA/cm² above the band gap of 2.42 eV, of which a film 500 nm thick on a mirror, with no reflection at its front, absorbs 1.6. With only the radiative loss of a perfect absorber with that gap, a film's efficiency would be 3.1%. That is as uncertain as the absorption near the edge.", "The shift exceeds the gap that it corrects, so the strength of the absorption near the edge is uncertain. Where that absorption is strong, the index is uncertain too, even at long wavelengths. In a magnet one shift for all transitions is crude, and those within an ion's own shell, which colour many such crystals, are missing.", "The order of its spins splits polarisations that the given structure makes alike, so the spread of the onsets is unsure, and the birefringence may owe something to that order."]}, "run_times": {"this_property": ["HSE06 single point with band energies (36 atoms, 45 k-points, bands at 9 k-points, spin-polarised): 1.7 min on 32 vCPUs (Intel Xeon).", "r²SCAN+U single point with independent-particle optics (36 atoms, 96 k-points, 238 bands, k·p interpolation between the k-points, spin-polarised): 2.1 min on 16 vCPUs (Intel Xeon).", "r²SCAN+U single point with independent-particle optics (36 atoms, 96 k-points, 1 k-point for the optics, 64 empty bands, spin-polarised): 90 s on 16 vCPUs (Intel Xeon).", "Together these used 1.9 vCPU-hours."]}}